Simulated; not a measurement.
{"formula": "Sc3Mo2Ge4", "space_group": "Pnma", "property": "Bader charges", "method": {"name": "r²SCAN, with Bader's analysis of the density", "program": "our DFT code", "known_error": "In our tests on over 100 crystals, our DFT code's and VASP's mean charges of an element differed by 0.01 e in the median, and by about 0.3 e at most, in perchlorates, where our DFT code's match a calculation with all the electrons."}, "notes": ["Sites are numbered by element in the order of the structure's list, and are given only where an element's atoms differ by 0.05 e or more.", "A Bader charge is not an oxidation state: in a salt it's usually smaller, and in an alloy it also counts how the atoms share the space.", "Our own script averages the atoms' charges, and gives any maximum of the density on a bond between two like atoms of a non-metal or metalloid to those atoms.", "Electrons between the atoms, as in an electride, count as an atom's unless the density has a maximum there."], "structure": {"cell": {"a": 6.81, "b": 13.097, "c": 6.971}, "sites": [["Sc", "4c", 0.1698, 0.25, 0.0089], ["Sc", "8d", 0.0055, 0.0936, 0.6737], ["Mo", "8d", 0.1549, 0.6224, 0.8242], ["Ge", "4c", 0.0488, 0.25, 0.3777], ["Ge", "4c", 0.3043, 0.25, 0.6365], ["Ge", "8d", 0.1778, 0.0384, 0.0368]], "relaxed_in": "r²SCAN", "starting_structure": "a calculated one from the Materials Cloud three-dimensional crystals database, as copied in the data set Massive Atomic Diversity"}, "values": {"mean_charges_e": {"Sc": 1.47, "Mo": 0.18, "Ge": -1.2}, "charges_of_unlike_sites_e": {"Sc1": 1.41, "Sc2": 1.5, "Ge1": -1.04, "Ge2": -1.37, "Ge3": -1.19}, "mean_basin_volumes_Å3": {"Sc": 11.2, "Mo": 17.9, "Ge": 21.5}}, "ground_state": {"method": "r²SCAN", "program": "our DFT code", "energy_above_hull_meV_per_atom": 44, "magnetic_order": "none"}, "run_times": {"this_property": ["Our DFT code, r²SCAN single point with Bader charges (36 atoms, 144 k-points): 52 s on 16 vCPUs (AMD EPYC)."]}}